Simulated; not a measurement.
{"formula": "Ag6Se2S", "space_group": "P4_2/mnm", "property": "orbital make-up of the electronic states", "method": {"name": "r²SCAN, with Löwdin's projections of the states", "program": "our DFT code", "known_error": "In our tests on 61 crystals, our DFT code and VASP agreed within 0.05 eV on a centre and 1 point on a share nine times in ten, but another choice of orbitals often changes a share by 10 to 60% of itself, and typically moves a centre by 0.1 eV, or by 0.3 for an early metal's d and 0.7 for a metal's p."}, "notes": ["Our DFT code projects the states on free atoms' orbitals, made orthogonal by Löwdin's method, and our own script averages over energy, so counts and shares are approximate.", "A shell's centre is the mean energy of the middle 80% of its filled states, over all its element's atoms, and its marks are the means around their 10% and 90% points. Its count includes its share of the bonds, so a formally empty shell has one too.", "Energies are from the valence-band top, and states are counted down to −12 eV, or −17 for Se 4p and S 3p. A shell may have gaps between its marks, so its centre is a mean and needn't be a level. Weight in a distant band can pull a mark far out, and the centre too.", "The shares of the highest filled and the lowest empty state are means over any states that are degenerate with them. Those within 0.3 eV can differ, since a flatter band nearby can outweigh that state.", "These states are calculated without spin–orbit coupling, which would split Se 4p.", "The remaining notes are on the crystal's structure and ground state.", "r²SCAN puts Cu's and Ag's filled d levels too high, so such a compound's gap is typically 0.6 to 1.1 eV too narrow, and can close."], "caution": "Some of these results are doubtful; see the notes after them.", "values": {"filled_shells": {"Ag 4d": {"electrons_per_atom": 9.8, "centre_eV": -4.02, "lower_mark_eV": -5.2, "upper_mark_eV": -2.8}, "Se 4p": {"electrons_per_atom": 4.8, "centre_eV": -2.68, "lower_mark_eV": -5.4, "upper_mark_eV": -0.6}, "S 3p": {"electrons_per_atom": 4.9, "centre_eV": -4.05, "lower_mark_eV": -6.5, "upper_mark_eV": -1.1}}, "shares_within_0.3_eV_of_the_valence_band_top_percent": {"Se 4p": 50, "Ag 4d": 27, "S 3p": 13, "the rest": 10}, "shares_within_0.3_eV_of_the_conduction_band_bottom_percent": {"Se 4p": 26, "Ag 4d": 16, "S 3p": 2, "the rest": 55}, "shares_of_the_highest_filled_state_percent": {"Se 4p": 68, "Ag 4d": 23, "S 3p": 7, "the rest": 2}, "shares_of_the_lowest_empty_state_percent": {"Se 4p": 21, "Ag 4d": 17, "the rest": 62}}, "structure": {"cell": {"a": 5.789, "c": 12.507}, "sites": [["Ag", "4f", 0.3261, 0.3261, 0], ["Ag", "8j", 0.2684, 0.2684, 0.3795], ["Se", "4e", 0, 0, 0.2903], ["S", "2a", 0, 0, 0]], "relaxed_in": "r²SCAN", "starting_structure": "a calculated one from the Alexandria database"}, "ground_state": {"method": "r²SCAN", "program": "our DFT code", "energy_above_hull_meV_per_atom": 92, "magnetic_order": "none"}, "notes_on_the_results": {"notes": ["The rest of the states lies in shells that aren't named, such as most elements' outer s, or in no orbital, as between the atoms. At the conduction-band bottom it is so large that the named shells are a poor description. Most metals' empty p shells aren't projected on, so their neighbours' counts and shares take in part of that weight.", "The remaining notes are on the crystal's structure and ground state.", "Another structure of this formula, one from Alexandria in space group C2/c, lies 42 meV per atom below the crystal."]}, "run_times": {"this_property": ["Our DFT code, r²SCAN single point with density of states (18 atoms, 75 k-points, 500-point k-mesh for the density of states): 43 s on 16 vCPUs (Intel Xeon)."]}}